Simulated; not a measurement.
{"formula": "HfMn2Ga5", "space_group": "I4/mmm", "property": "magnetic ground state among collinear orders", "method": {"name": "r²SCAN", "program": "dft", "known_error": "On metals of V to Ni other than oxides and halides in our tests, it told rightly whether a magnet has a net moment or is an antiferromagnet in 82 of 96, made strong magnets' net moments 14% too large on average, and gave moments to 13 of 22 that have no magnetic order. Its competing phases and elements may have used any of our builds. Put on one zero, their energies agreed within 0.13 meV per atom in nine of ten, but about one magnetic run in fifty ended in another state."}, "notes": ["The moments are spins alone, and a site's is that within a sphere whose radius is about 0.4 of its atom's shortest bond.", "A label such as Ga2 counts that element's sites, in the structure's order.", "The values with spin–orbit coupling rest on a further run, with no atom moved and the spins started along c. All the others leave it out.", "Moments that are too large can reverse the polarisation's sign, as they do in iron.", "In our tests r²SCAN made most magnetic metals' net moments too large, a few by over half. A weak moment can be several times too large, and even a large one may not be real."], "caution": "Some of these results are doubtful; see the notes after them.", "values": {"magnetic_order": "ferromagnetic", "kind_of_order_is_decided_in_this_method": false, "net_moment_μB_per_formula_unit": 6.1, "magnetisation_T": 0.58, "site_moments_μB": {"Hf": -0.05, "Mn": 3.24, "Ga2": -0.07}, "spin_polarisation_at_fermi_level_percent": -23, "with_spin_orbit": {"sizes_of_spin_moments_μB": {"Mn": 3.23}, "net_spin_moment_μB_per_formula_unit": 6.07}, "without_it_on_the_same_k_points": {"sizes_of_spin_moments_μB": {"Mn": 3.23}, "net_spin_moment_μB_per_formula_unit": 6.08}, "list_of_orders": [{"order": "parallel spins", "energy_meV_per_magnetic_atom": 0}, {"order": "spins opposed in none of the Mn–Mn pairs at 2.80 Å, none at 3.94 Å and all at 7.63 Å", "energy_meV_per_magnetic_atom": 4.3}, {"order": "spins opposed in 1/4 of the Mn–Mn pairs at 2.80 Å, half at 3.94 Å and none at 7.63 Å", "energy_meV_per_magnetic_atom": 71}, {"order": "spins opposed in half of the Mn–Mn pairs at 2.80 Å, half at 3.94 Å and all at 7.63 Å", "energy_meV_per_magnetic_atom": 101}, {"order": "spins opposed in all of the Mn–Mn pairs at 2.80 Å, none at 3.94 Å and none at 7.63 Å", "energy_meV_per_magnetic_atom": 239}]}, "structure": {"cell": {"a": 3.941, "c": 15.738}, "sites": [["Hf", "2a", 0, 0, 0], ["Mn", "4e", 0, 0, 0.2424], ["Ga", "2b", 0, 0, 0.5], ["Ga", "8g", 0, 0.5, 0.1367]], "relaxed_in": "r²SCAN", "starting_structure": "a calculated one from the Alexandria database"}, "ground_state": {"method": "r²SCAN", "program": "dft", "energy_above_hull_meV_per_atom": 7}, "notes_on_the_results": {"notes": ["By their coarse meshes of k-points, the list's energies can be several meV off.", "The polarisation is averaged over about 0.1 eV, and is negative since it favours the minority spin.", "The magnetic order is undecided, since the lowest states are too close to rank with confidence. One of them has opposed spins and no net moment, and the values are for another.", "This is the lowest state found from ten collinear starts. The list's distances and energies, per Mn, are from rougher runs with fewer k-points, on the structure relaxed from parallel spins. With the two compared states relaxed and with the full k-points, the best other state lies 1.9 meV per Mn higher. The list leaves out further states, from +138 up."]}}